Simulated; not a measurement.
{"formula": "Zr4TiIn3", "space_group": "I4/mmm", "property": "magnetic ground state among collinear orders", "method": {"name": "r²SCAN", "program": "dft", "known_error": "On metals with no moment on V to Ni or in an f shell in our tests, it told rightly whether a magnet has a net moment or is an antiferromagnet in 4 of 7, gave moments to 7 of 18 that have no magnetic order, and made weak magnets' moments several times too large. Its competing phases and elements may have used any of our builds. Put on one zero, their energies agreed within 0.13 meV per atom in nine of ten, but about one magnetic run in fifty ended in another state."}, "notes": ["The moments are spins alone, and a site's is that within a sphere whose radius is about 0.4 of its atom's shortest bond.", "r²SCAN can give a metal moments that are too large, or that the real one lacks, and can choose the wrong order."], "caution": "Some of these results are doubtful; see the notes after them.", "structure": {"cell": {"a": 4.389, "c": 17.957}, "sites": [["Zr", "8g", 0, 0.5, 0.1221], ["Ti", "2a", 0, 0, 0], ["In", "2b", 0, 0, 0.5], ["In", "4e", 0, 0, 0.2502]], "relaxed_in": "r²SCAN", "starting_structure": "a calculated one from the Alexandria database"}, "values": {"magnetic_order": "antiferromagnetic", "kind_of_order_is_decided_in_this_method": true, "net_moment_μB_per_formula_unit": 0.0, "site_moments_μB": {"Zr": [0.18, -0.18, 0.02, -0.02], "Ti": [1.24, -1.24]}, "list_of_orders": [{"order": "the ground state's order (spins opposed in half of the Ti–Ti pairs at 4.40 Å and half at 9.47 Å)", "energy_meV_per_magnetic_atom": -65}, {"order": "spins opposed in all of the Ti–Ti pairs at 4.40 Å and half at 9.47 Å", "energy_meV_per_magnetic_atom": -5.9}, {"order": "parallel spins", "energy_meV_per_magnetic_atom": 0}, {"order": "spins opposed in none of the Ti–Ti pairs at 4.40 Å and all at 9.47 Å", "energy_meV_per_magnetic_atom": 8.2}]}, "ground_state": {"method": "r²SCAN", "program": "dft", "energy_above_hull_meV_per_atom": 17}, "notes_on_the_results": {"notes": ["By their coarse meshes of k-points, the list's energies can be several meV off.", "Spins are opposed in half of the Ti–Ti pairs at 4.39 Å and in all at 6.21 Å. The spins form alternating (101) layers, 4.3 Å apart.", "This is the lowest state found from five collinear starts. The list's distances and energies, per Ti, are from rougher runs with fewer k-points, on the structure relaxed from parallel spins. With the two compared states relaxed and with the full k-points, this state lies 64 meV per Ti below parallel spins. The list leaves out the state without moments, which lies at +27."]}}